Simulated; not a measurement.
{"series": "Ions by the loss of OSiMe3 from In(OSiMe3)X2, in the gas", "what_changes": "the ligand X", "about": "These values are gathered from the members' own records, and the series may have further members that aren't given here. A pair of members is compared in the methods that have both. The methods disagree on it if two put it in opposite orders, each by more than any stated margin, and it's otherwise too close to tell if one is within that margin. Signs are counted likewise. A percentage is null where the mean size is within the margin. Agreement between methods doesn't show that they're right.", "quantities": [{"quantity": "the threshold at 0 K of dissociative attachment, with the electron on what is lost, in eV", "methods_and_checks": ["A threshold is the least energy that an electron has to bring for the parts at rest, with no barrier or resonance calculated, and a negative one means that the step gives out energy. Single points in PySCF, in a triple-zeta basis with diffuse functions (quadruple zeta for CCSD(T)), on ωB97X-D3(BJ) structures, with a shared spin–orbit shift and, unless the value is vertical, zero-point energy. A member may never have been made. Each ion has the lowest form that any start reached. Other isomers weren't searched for, and may lie lower. Thresholds of attachment aren't checked against measurements."], "members": [{"member": "e⁻ + InH2(OSiMe3) → InH2 + OSiMe3⁻ (X = H)", "ωB97M-V": 1.22, "PBE0-D3(BJ)": 1.2, "r²SCAN-D4": 1.14, "B2GP-PLYP-D3(BJ)": 1.29, "CCSD(T)": 1.22}, {"member": "e⁻ + InMe2(OSiMe3) → InMe2 + OSiMe3⁻ (X = Me)", "ωB97M-V": 1.32, "PBE0-D3(BJ)": 1.29, "r²SCAN-D4": 1.22, "B2GP-PLYP-D3(BJ)": 1.35}, {"member": "e⁻ + InCl2(OSiMe3) → InCl2 + OSiMe3⁻ (X = Cl)", "ωB97M-V": 0.8, "PBE0-D3(BJ)": 0.77, "r²SCAN-D4": 0.69, "B2GP-PLYP-D3(BJ)": 0.83}], "agreement": {"margin": 0.05, "all methods": {"on_each_member's_sign": {"agree": 3, "disagree": 0}, "on_each_pair's_order": {"agree": 3, "disagree": 0}}, "PBE0-D3(BJ) against ωB97M-V": {"on_each_member's_sign": {"agree": 3, "disagree": 0}, "on_each_pair's_order": {"agree": 3, "disagree": 0}, "mean_difference": -0.0267, "mean_absolute_difference_as_percent_of_the_mean_size": 2.4, "mean_absolute_difference_in_changes_between_members_as_percent_of_their_mean_size": 1.9}, "r²SCAN-D4 against ωB97M-V": {"on_each_member's_sign": {"agree": 3, "disagree": 0}, "on_each_pair's_order": {"agree": 3, "disagree": 0}, "mean_difference": -0.0967, "mean_absolute_difference_as_percent_of_the_mean_size": 8.7, "mean_absolute_difference_in_changes_between_members_as_percent_of_their_mean_size": 5.8}, "B2GP-PLYP-D3(BJ) against ωB97M-V": {"on_each_member's_sign": {"agree": 3, "disagree": 0}, "on_each_pair's_order": {"agree": 3, "disagree": 0}, "mean_difference": 0.0433, "mean_absolute_difference_as_percent_of_the_mean_size": 3.9, "mean_absolute_difference_in_changes_between_members_as_percent_of_their_mean_size": 7.7}}}, {"quantity": "the threshold at 0 K of dissociative ionisation, in eV", "methods_and_checks": ["A threshold is the least energy that an electron has to bring for the parts at rest, with no barrier or resonance calculated, and a negative one means that the step gives out energy. Single points in PySCF, in a triple-zeta basis with diffuse functions (quadruple zeta for CCSD(T)), on ωB97X-D3(BJ) structures, with a shared spin–orbit shift and, unless the value is vertical, zero-point energy. A member may never have been made. Each ion has the lowest form that any start reached. Other isomers weren't searched for, and may lie lower. The check that follows covers only the members that are marked as within it. On 16 measured thresholds of dissociative ionisation (of halomethanes, three hydrides and three carbonyls), ωB97M-V is off by a mean of 0.25 eV (2.1%), which passes the limit of 3% that was set beforehand, as do its trends."], "members": [{"member": "e⁻ + InH2(OSiMe3) → InH2⁺ + OSiMe3 + 2 e⁻ (X = H)", "ωB97M-V": 10.77, "PBE0-D3(BJ)": 10.64, "r²SCAN-D4": 10.71, "B2GP-PLYP-D3(BJ)": 10.89, "CCSD(T)": 10.95}, {"member": "e⁻ + InMe2(OSiMe3) → InMe2⁺ + OSiMe3 + 2 e⁻ (X = Me)", "ωB97M-V": 10.03, "PBE0-D3(BJ)": 9.84, "r²SCAN-D4": 9.88, "B2GP-PLYP-D3(BJ)": 10.1}, {"member": "e⁻ + InCl2(OSiMe3) → InCl2⁺ + OSiMe3 + 2 e⁻ (X = Cl)", "ωB97M-V": 11.79, "PBE0-D3(BJ)": 11.65, "r²SCAN-D4": 11.7, "B2GP-PLYP-D3(BJ)": 11.92}], "agreement": {"margin": 0.05, "all methods": {"on_each_member's_sign": {"agree": 3, "disagree": 0}, "on_each_pair's_order": {"agree": 3, "disagree": 0}}, "PBE0-D3(BJ) against ωB97M-V": {"on_each_member's_sign": {"agree": 3, "disagree": 0}, "on_each_pair's_order": {"agree": 3, "disagree": 0}, "mean_difference": -0.153, "mean_absolute_difference_as_percent_of_the_mean_size": 1.4, "mean_absolute_difference_in_changes_between_members_as_percent_of_their_mean_size": 3.4}, "r²SCAN-D4 against ωB97M-V": {"on_each_member's_sign": {"agree": 3, "disagree": 0}, "on_each_pair's_order": {"agree": 3, "disagree": 0}, "mean_difference": -0.1, "mean_absolute_difference_as_percent_of_the_mean_size": 0.9, "mean_absolute_difference_in_changes_between_members_as_percent_of_their_mean_size": 5.1}, "B2GP-PLYP-D3(BJ) against ωB97M-V": {"on_each_member's_sign": {"agree": 3, "disagree": 0}, "on_each_pair's_order": {"agree": 3, "disagree": 0}, "mean_difference": 0.107, "mean_absolute_difference_as_percent_of_the_mean_size": 1.0, "mean_absolute_difference_in_changes_between_members_as_percent_of_their_mean_size": 3.4}}}, {"quantity": "the threshold at 0 K of dissociative attachment, with the electron on what remains, in eV", "methods_and_checks": ["A threshold is the least energy that an electron has to bring for the parts at rest, with no barrier or resonance calculated, and a negative one means that the step gives out energy. Single points in PySCF, in a triple-zeta basis with diffuse functions (quadruple zeta for CCSD(T)), on ωB97X-D3(BJ) structures, with a shared spin–orbit shift and, unless the value is vertical, zero-point energy. A member may never have been made. Each ion has the lowest form that any start reached. Other isomers weren't searched for, and may lie lower. Thresholds of attachment aren't checked against measurements."], "members": [{"member": "e⁻ + InH2(OSiMe3) → InH2⁻ + OSiMe3 (X = H)", "ωB97M-V": 2.76, "PBE0-D3(BJ)": 2.62, "r²SCAN-D4": 2.6, "B2GP-PLYP-D3(BJ)": 2.92, "CCSD(T)": 2.86}, {"member": "e⁻ + InMe2(OSiMe3) → InMe2⁻ + OSiMe3 (X = Me)", "ωB97M-V": 2.98, "PBE0-D3(BJ)": 2.87, "r²SCAN-D4": 2.82, "B2GP-PLYP-D3(BJ)": 3.08}, {"member": "e⁻ + InCl2(OSiMe3) → InCl2⁻ + OSiMe3 (X = Cl)", "ωB97M-V": 0.39, "PBE0-D3(BJ)": 0.29, "r²SCAN-D4": 0.26, "B2GP-PLYP-D3(BJ)": 0.45}], "agreement": {"margin": 0.05, "all methods": {"on_each_member's_sign": {"agree": 3, "disagree": 0}, "on_each_pair's_order": {"agree": 3, "disagree": 0}}, "PBE0-D3(BJ) against ωB97M-V": {"on_each_member's_sign": {"agree": 3, "disagree": 0}, "on_each_pair's_order": {"agree": 3, "disagree": 0}, "mean_difference": -0.117, "mean_absolute_difference_as_percent_of_the_mean_size": 5.7, "mean_absolute_difference_in_changes_between_members_as_percent_of_their_mean_size": 1.5}, "r²SCAN-D4 against ωB97M-V": {"on_each_member's_sign": {"agree": 3, "disagree": 0}, "on_each_pair's_order": {"agree": 3, "disagree": 0}, "mean_difference": -0.15, "mean_absolute_difference_as_percent_of_the_mean_size": 7.3, "mean_absolute_difference_in_changes_between_members_as_percent_of_their_mean_size": 1.2}, "B2GP-PLYP-D3(BJ) against ωB97M-V": {"on_each_member's_sign": {"agree": 3, "disagree": 0}, "on_each_pair's_order": {"agree": 3, "disagree": 0}, "mean_difference": 0.107, "mean_absolute_difference_as_percent_of_the_mean_size": 5.2, "mean_absolute_difference_in_changes_between_members_as_percent_of_their_mean_size": 3.9}}}]}